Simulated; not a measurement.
{"formula": "Hf3N4", "space_group": "Fd-3m", "property": "band gap under pressure", "method": {"name": "r²SCAN, from cells of slightly less and more volume with the shape and atoms relaxed, at 0 K", "program": "dft", "known_error": "In our tests of r²SCAN on nine mostly stiff crystals without moments, the gap's dE/d ln V was on average 1.0 eV from the measured one and its dE/dP 7 meV per GPa, though a soft crystal's error per GPa can be many times that."}, "notes": ["The slopes leave out spin–orbit coupling, which can change them.", "The remaining notes are on the crystal's structure and ground state.", "The gap in r²SCAN is typically 20 to 30% too narrow, by our tests."], "caution": "The crystal's structure or ground state is in some doubt; see the notes after the results.", "structure": {"origin_choice": 2, "cell": {"a": 9.042}, "sites": [["Hf", "8a", 0.125, 0.125, 0.125], ["Hf", "16d", 0.5, 0.5, 0.5], ["N", "32e", 0.2577, 0.2577, 0.2577]], "relaxed_in": "r²SCAN", "starting_structure": "a calculated one from the Alexandria database"}, "values": {"gap_slope_with_pressure_meV_per_GPa": -7.7, "gap_slope_with_log_volume_eV": 1.78, "least_direct_gap_slope_with_log_volume_eV": 1.6, "hydrostatic_bulk_modulus_GPa": 230}, "measured": ["Measured on Hf3N4 (I-43d): bulk modulus 227 GPa (powder, compression measurements).", "Measured on Hf3N4 (cubic (c-Hf3N4), I-43d): bulk modulus 227 GPa.", "Measured on Hf3N4 (cubic Th3P4 type, I-43d): bulk modulus 250 GPa (approximate, preliminary, pressure derivative fixed at 4)."], "ground_state": {"method": "r²SCAN", "program": "dft", "energy_above_hull_meV_per_atom": 17, "band_gap_eV": 1.29, "band_gap_with_spin_orbit_eV": 1.3, "magnetic_order": "none"}, "notes_on_the_results": {"notes": ["With 2% less and more volume (steps of 0.02 in ln V), and the shape and atoms relaxed, the pressure changes by +4.78 and −4.42 GPa, which is a bulk modulus of 230 GPa.", "The r²SCAN gap changes by −37 meV when squeezed and by +34 meV when stretched, so dE/d ln V is 1.78 eV and dE/dP is −7.7 meV per GPa.", "The least direct gap changes by −34 meV when squeezed and by +30 meV when stretched, so its dE/d ln V is 1.60 eV and its dE/dP is −6.9 meV per GPa.", "The remaining notes are on the crystal's structure and ground state.", "The crystal lies 17 meV per atom above another structure of this formula, one from OQMD in space group C2/m."]}, "run_times": {"this_property": ["r²SCAN relaxation in a fixed cell, 3 runs (14 atoms, 6×6×6 k-mesh): from 12 s (1 step) to 19 s (3 steps) on 4 vCPUs (AMD EPYC), summing to 45 s.", "r²SCAN single point with band energies, 3 runs (14 atoms, 4×4×4 k-mesh, bands at 22 k-points): 8 to 9 s each on 4 vCPUs (AMD EPYC), summing to 26 s.", "Together these used 4.7 vCPU-minutes."]}}